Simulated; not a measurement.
{"formula": "Na2ZrSe2S", "space_group": "C2/m", "property": "electric field gradients and quadrupole couplings", "method": {"name": "r²SCAN", "program": "dft", "known_error": "In our tests on 74 crystals, 83 quadrupole couplings of various elements lay typically 10% from the measured ones, and within 25% four times in five, though small ones can be far off."}, "notes": ["The gradients are for atoms at rest. Vzz is the tensor's principal value of largest size. A coupling is the size of eQVzz/h, for the isotope's tabulated quadrupole moment Q (Stone, IAEA, INDC(NDS)-0833, 2021). A site's number counts its element's sites in the structure's order.", "The remaining notes are on the crystal's structure and ground state.", "The gap in r²SCAN is typically 20 to 30% too narrow, by our tests."], "caution": "Some of these results are doubtful; see the notes after them.", "structure": {"cell": {"a": 6.894, "b": 11.825, "c": 7.125, "beta": 108.82}, "sites": [["Na", "2a", 0, 0, 0], ["Na", "2d", 0, 0.5, 0.5], ["Na", "4g", 0, 0.3478, 0], ["Zr", "4h", 0, 0.162, 0.5], ["Se", "8j", 0.2443, 0.1799, 0.2712], ["S", "4i", 0.2084, 0, 0.7167]], "relaxed_in": "r²SCAN", "starting_structure": "a calculated one from the Open Quantum Materials Database"}, "values": {"sites": {"Na1": {"Vzz_1e21_V_per_m2": -0.57, "asymmetry": 0.22, "Vzz_axis": "towards a neighbouring S", "isotope": "23Na", "quadrupole_coupling_size_MHz": 1.43, "highest_NQR_line_MHz": 0.722}, "Na2": {"Vzz_1e21_V_per_m2": 0.33, "asymmetry": 0.23, "Vzz_axis": "at 24° to its shortest bond (to S)", "isotope": "23Na", "quadrupole_coupling_size_MHz": 0.833, "highest_NQR_line_MHz": 0.42}, "Na3": {"Vzz_1e21_V_per_m2": -0.34, "asymmetry": 0.62, "Vzz_axis": "at 43° to its shortest bond (to Se)", "isotope": "23Na", "quadrupole_coupling_size_MHz": 0.866, "highest_NQR_line_MHz": 0.46}, "Zr": {"Vzz_1e21_V_per_m2": 0.84, "asymmetry": 0.89, "isotope": "91Zr", "quadrupole_coupling_size_MHz": 3.59, "highest_NQR_line_MHz": 0.967}, "Se": {"Vzz_1e21_V_per_m2": -3.64, "asymmetry": 0.12}, "S": {"Vzz_1e21_V_per_m2": -1.27, "asymmetry": 0.56, "isotope": "33S", "quadrupole_coupling_size_MHz": 2.12, "highest_NQR_line_MHz": 1.12}}}, "ground_state": {"method": "r²SCAN", "program": "dft", "energy_above_hull_meV_per_atom": 4, "magnetic_order": "none"}, "notes_on_the_results": {"notes": ["Where the asymmetry is near 1, Vzz's sign and axis say little."]}, "run_times": {"this_property": ["r²SCAN single point with electric field gradients (12 atoms, 160 k-points): 41 s on 4 vCPUs (Intel Xeon)."]}}